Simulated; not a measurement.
{"formula": "C8H20N6S2", "space_group": "Cc", "property": "effective masses", "method": {"name": "r²SCAN+rVV10 without spin–orbit coupling or phonons, as the bare bands' conductivity masses, averaged over each edge's carriers at 300 K", "program": "The DFT code and BoltzTraP2 26.3.1"}, "notes": ["A carrier's mass is the harmonic mean over directions.", "The distance to the next band is the least at one k-point, among the states within 0.1 eV of the edge.", "A density-of-states mass gives the effective density of states at 300 K, and can lie under the conductivity mass where a band isn't parabolic.", "Values are capped at 50 mₑ. A heavier mass is only rough, and the interpolation's noise can make it far too light.", "Coordinates of k are in the reciprocal axes of the conventional cell.", "The remaining notes are on the crystal's structure and ground state.", "In a crystal of molecules, the gap in r²SCAN+rVV10 was typically 35 to 45% narrower than by G₀W₀ in our tests."], "values": {"electron_mass_mₑ": 4.2, "electron_masses_by_direction_mₑ": {"along a": 1.8, "along b": 5.8, "normal to the ab plane": "over 50"}, "electron_density_of_states_mass_mₑ": 8.4, "effective_density_of_conduction_states_at_300_K_per_cm3": 6.1e+20, "conduction_bottom_at": "zone-boundary point k = (0.5, 0.5, 0)", "distance_to_the_next_conduction_band_eV": 0.0, "hole_mass_mₑ": 43, "hole_masses_by_direction_mₑ": {"at 4° from a": 24, "along b": 40, "at 4° from the normal to the ab plane": "over 50"}, "hole_density_of_states_mass_mₑ": 19, "effective_density_of_valence_states_at_300_K_per_cm3": 2.1e+21, "valence_top_at": "zone-boundary point k = (1, 0, 0)", "distance_to_the_next_valence_band_eV": 0.0}, "structure": {"cell": {"a": 9.51, "b": 7.639, "c": 17.865, "beta": 95.4}, "sites": [["C", "4a", 0, 0.0296, 0], ["C", "4a", 0.0341, 0.1024, 0.1543], ["C", "4a", 0.1292, 0.1895, 0.099], ["C", "4a", 0.134, 0.1723, 0.6234], ["C", "4a", 0.2143, 0.0882, 0.561], ["C", "4a", 0.2901, 0.3335, 0.2937], ["C", "4a", 0.3761, 0.1588, 0.8799], ["C", "4a", 0.4187, 0.4248, 0.0565], ["H", "4a", 0.0101, 0.0455, 0.4486], ["H", "4a", 0.0867, 0.0989, 0.2115], ["H", "4a", 0.0854, 0.3145, 0.0782], ["H", "4a", 0.1093, 0.3095, 0.6109], ["H", "4a", 0.1962, 0.1665, 0.678], ["H", "4a", 0.1791, 0.3363, 0.3854], ["H", "4a", 0.2348, 0.2145, 0.1262], ["H", "4a", 0.1964, 0.3048, 0.8726], ["H", "4a", 0.2168, 0.1764, 0.513], ["H", "4a", 0.2251, 0.1746, 0.955], ["H", "4a", 0.3235, 0.0559, 0.581], ["H", "4a", 0.3223, 0.1879, 0.3899], ["H", "4a", 0.3155, 0.5171, 0.5631], ["H", "4a", 0.3469, 0.2971, 0.7816], ["H", "4a", 0.4028, 0.2894, 0.0381], ["H", "4a", 0.4297, 0.3162, 0.2133], ["H", "4a", 0.434, 0.328, 0.656], ["H", "4a", 0.4635, 0.176, 0.2923], ["H", "4a", 0.4471, 0.3472, 0.4842], ["H", "4a", 0.4949, 0.1553, 0.7907], ["N", "4a", 0.1427, 0.0737, 0.0342], ["N", "4a", 0.2577, 0.2755, 0.3603], ["N", "4a", 0.2581, 0.2199, 0.9047], ["N", "4a", 0.4017, 0.267, 0.264], ["N", "4a", 0.4091, 0.2085, 0.8122], ["N", "4a", 0.5007, 0.4215, 0.1306], ["S", "4a", 0.1874, 0.4882, 0.245], ["S", "4a", 0.4859, 0.0207, 0.9345]], "relaxed_in": "r²SCAN+rVV10", "starting_structure": "a measured one from the Crystallography Open Database"}, "ground_state": {"method": "r²SCAN+rVV10", "program": "dft", "energy_above_hull_meV_per_atom": 122, "magnetic_order": "none"}, "notes_on_the_results": {"notes": ["Electrons, whose edge lies at the zone-boundary point k = (0.5, 0.5, 0): 1.84 mₑ along a, 5.85 along b and 140 normal to the ab plane, with a harmonic mean of 4.16. Their density-of-states mass, with all bands and valleys, is 8.38 mₑ. At the edge's own wavevector, the next band lies 0.07 eV higher. Among the states within 0.1 eV of the edge, that vertical distance falls to zero.", "The valence band comes within 0.02 eV of its top at the zone-boundary point k = (0.5, 0.5, 0) too.", "Holes, whose edge lies at the zone-boundary point k = (1, 0, 0): 24.5 mₑ at 4° from a, 40.1 along b and 220 at 4° from the normal to the ab plane, with a harmonic mean of 42.6. Their band comes within 0.02 eV of that edge at the zone-boundary point k = (0.5, 0.5, 0), where the gap counts as direct. Their density-of-states mass, with all bands and valleys, is 19.2 mₑ. At the edge's own wavevector, the next band lies 0.01 eV lower. Among the states within 0.1 eV of the edge, that vertical distance falls to zero.", "The remaining notes are on the crystal's structure and ground state.", "Its volume ends 7% smaller than in the measured structure from which it began. The calculation leaves out thermal and zero-point expansion."], "on_the_method": {"known_error": "We have no test on crystals of molecules or on bands as narrow as its electrons' and holes', whose masses depend strongly on the functional, and whose real carriers often hop as small polarons."}}, "run_times": {"this_property": ["r²SCAN+rVV10 single point with band energies, 5 runs (72 atoms, 16 k-points): from 43 s (bands at 31 k-points) to 4.4 min (bands at 320 k-points) on 16 vCPUs (Intel Xeon), summing to 14 min.", "BoltzTraP2, band interpolation and Boltzmann transport (72 atoms, 8 bands, 466 irreducible k-points): 3 s on 4 vCPUs (Intel Xeon).", "Together these used 3.7 vCPU-hours."]}}